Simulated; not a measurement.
{"formula": "KNaCuBr4", "space_group": "P-1", "property": "magnetic ground state among collinear orders", "method": {"name": "r²SCAN+rVV10", "program": "dft", "known_error": "On insulators without a U in our tests, it told rightly whether a magnet has a net moment or is an antiferromagnet in 124 of 135, missed measured ordered moments by 0.4 μB on average, and gave an order to 9 of 22 that really have none. Its competing phases and elements may have used any of our builds. Put on one zero, their energies agreed within 0.13 meV per atom in nine of ten, but about one magnetic run in fifty ended in another state."}, "notes": ["The moments are spins alone, and a site's is that within a sphere whose radius is about 0.4 of its atom's shortest bond.", "A label such as Br1 counts that element's sites, in the structure's order.", "Without a U, the gap in r²SCAN+rVV10 of a compound with moments on an open d shell can be several times too narrow."], "caution": "Some of these results are doubtful; see the notes after them.", "structure": {"cell": {"a": 6.766, "b": 7.075, "c": 8.731, "alpha": 107.17, "beta": 90.04, "gamma": 91.7}, "sites": [["K", "2i", 0.2486, 0.2436, 0.4392], ["Na", "2i", 0.2257, 0.2443, 0.9331], ["Cu", "2i", 0.2579, 0.7223, 0.821], ["Br", "2i", 0.0057, 0.5124, 0.2337], ["Br", "2i", 0.2437, 0.9364, 0.0897], ["Br", "2i", 0.2537, 0.9124, 0.6302], ["Br", "2i", 0.4953, 0.5132, 0.2292]], "relaxed_in": "r²SCAN+rVV10", "starting_structure": "a calculated one from the Alexandria database"}, "values": {"magnetic_order": "antiferromagnetic", "kind_of_order_is_decided_in_this_method": true, "net_moment_μB_per_formula_unit": 0.0, "site_moments_μB": {"Cu": [0.45, -0.45], "Br1": [0.1, -0.1], "Br4": [0.09, -0.09]}, "list_of_orders": [{"order": "the ground state's order (spins opposed in half of the Cu–Cu pairs at 5.44 Å, half at 6.11 Å, half at 6.52 Å and all at 6.99 Å)", "energy_meV_per_magnetic_atom": -26}, {"order": "spins opposed in half of the Cu–Cu pairs at 5.44 Å, half at 6.11 Å, half at 6.52 Å and none at 6.99 Å", "energy_meV_per_magnetic_atom": -26}, {"order": "parallel spins", "energy_meV_per_magnetic_atom": 0}, {"order": "spins opposed in none of the Cu–Cu pairs at 5.44 Å, none at 6.11 Å, all at 6.52 Å and none at 6.99 Å", "energy_meV_per_magnetic_atom": 1.2}, {"order": "spins opposed in all of the Cu–Cu pairs at 5.44 Å, none at 6.11 Å, none at 6.52 Å and all at 6.99 Å", "energy_meV_per_magnetic_atom": 1.7}]}, "ground_state": {"method": "r²SCAN+rVV10", "program": "dft", "energy_above_hull_meV_per_atom": 57}, "notes_on_the_results": {"notes": ["By their coarse meshes of k-points, the list's energies can be several meV off.", "The crystal's relaxation began in space group P2_1/m with 14 atoms in the primitive cell, and didn't keep that symmetry.", "Spins are parallel out to 5.28 Å, and opposed in all of the Cu–Cu pairs at 5.56 Å and in all at 6.07 Å. The spins form alternating (1 −1 0) layers, 4.9 Å apart.", "This is the lowest state found from 11 collinear starts. The list's distances and energies, per Cu, are from rougher runs with fewer k-points, on the structure relaxed from parallel spins. With the two compared states relaxed and with the full k-points, this state lies 34 meV per Cu below parallel spins. The list leaves out further states, from +2.5 up."]}}